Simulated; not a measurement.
{"formula": "FeOF", "space_group": "I4_1/a", "property": "altermagnetism and spin splitting", "method": {"name": "r²SCAN+U (U = 2.5 eV on Fe)", "program": "dft", "known_error": "Its classing of a given order agreed with a second analysis for all 137 antiferromagnets in our tests, and r²SCAN overstated the largest splitting by 40% in the one metal that we set against photoemission (Yang et al., arXiv:2405.12575)."}, "notes": ["The remaining notes are on the crystal's structure and ground state.", "In our tests on oxides, the gap in r²SCAN with a U missed measured ones by 0.5 eV on average, and was about as often too wide as too narrow.", "r²SCAN+U can choose the wrong magnetic order, or give one to a crystal that really has none."], "caution": "The crystal's structure or ground state is in some doubt; see the notes after the results.", "structure": {"origin_choice": 2, "cell": {"a": 9.38, "c": 6.074}, "sites": [["Fe", "16f", 0.0116, 0.0143, 0.2333], ["O", "16f", 0.0958, 0.4017, 0.9955], ["F", "16f", 0.099, 0.4032, 0.504]], "relaxed_in": "r²SCAN+U (U = 2.5 eV on Fe)", "starting_structure": "a calculated one from the Materials Project"}, "values": {"is_altermagnet": true, "largest_spin_moment_within_a_sphere_μB": 3.84, "wave_type": "d", "mean_splitting_in_the_top_1_eV_of_filled_states_eV": 0.065, "mean_splitting_in_the_bottom_1_eV_of_empty_states_eV": 0.014, "largest_splitting_in_those_filled_states_eV": 0.262, "is_clearly_below_other_sorts_of_order": true, "best_other_order_less_best_altermagnet_meV_per_magnetic_atom": 32}, "measured": ["Measured on FeOF (P42/mnm): ordered moment 4.8 μB (for Fe, 4.2 K).", "Measured on FeOF (tetragonal, P42/mnm): ordered moment 4.8 μB (for Fe, neutron diffraction)."], "ground_state": {"method": "r²SCAN+U", "program": "dft", "energy_above_hull_meV_per_atom": 10, "magnetic_order": "antiferromagnetic"}, "notes_on_the_results": {"notes": ["In the calculated order, spins are parallel out to 3.26 Å, and opposed in all of the Fe–Fe pairs at 3.40 Å and in all at 3.51 Å. The real crystal's pattern can be another.", "It is an altermagnet, of d-wave type. No translation or inversion takes one spin's atoms to the other's, but a fourfold screw rotation does. So the two spins' bands are split, with a sign that changes across two surfaces through Γ. Of the orders that were searched, the best that isn't an altermagnet lies 53 meV per Fe higher. That compares the best order of each sort on the structure and k-points of the search's rougher runs, and so leaves out what each gains by relaxing. An order that alternates from cell to cell is no altermagnet. For each of the 3 distinct ways to double the cell, the one that is most like this order was also run, with no atom moved from this order's own relaxed structure. The lowest of those, which alternates across the (101) planes, lies 32 meV per Fe higher. The energy that is given for the best other order counts the lowest of the doubled cells too.", "The splittings leave out spin–orbit coupling, and are between each band and the same band of the other spin at its k-point. A mean splitting is over a mesh of 251 k-points that is skewed to keep off the planes where symmetry allows no splitting. The largest splitting found in the top 1 eV of the filled states is 0.26 eV, between −0.67 and −0.41 eV from the valence top, at the zone-boundary point k = (0.5, 0, 0.5). Bands are paired in order of energy, which understates a splitting where they cross. Here k is in the reciprocal axes of the conventional cell.", "The remaining notes are on the crystal's structure and ground state.", "Another structure of this formula, one from the Materials Project in space group P4_2/m, lies 8 meV per atom below the crystal."]}, "run_times": {"this_property": ["r²SCAN+U single point with band energies (24 atoms, 160 k-points, bands at 125 k-points, spin-polarised): 42 s on 16 vCPUs (AMD EPYC).", "r²SCAN+U single point, 4 runs (spin-polarised): from 13 s (24 atoms, 192 k-points) to 1.7 min (48 atoms, 96 k-points) on 16 vCPUs (AMD EPYC), summing to 3.2 min.", "Together these used 62 vCPU-minutes."]}}